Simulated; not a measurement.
{"formula": "Sc3Mg2In3", "space_group": "Immm", "property": "relaxed structure and formation energy", "method": {"name": "r²SCAN", "program": "dft", "known_error": "On alloys and other crystals with few anions or none in our tests, it missed measured formation enthalpies by 0.05 eV per atom and volumes by 1.5% on average. Its competing phases and elements may have used any of our builds. Put on one zero, their energies agreed within 0.13 meV per atom in nine of ten, but about one magnetic run in fifty ended in another state."}, "notes": ["A learned potential took the relaxation's first steps, and DFT finished it. No distortion of lower symmetry was looked for, except any that an order of spins or orbitals brings, so the crystal may be unstable against one.", "The hull is built from a list of measured and predicted phases of these elements, in the same method. Most of those were relaxed by a learned potential and then loosely by DFT, which in a few left the potential's cell as it was.", "In our tests the cohesive energies of 22 transition metals missed by 0.4 eV per atom on average, and a compound carries its elements' errors in proportion.", "The states at the Fermi level are averaged over about 0.1 eV.", "A label such as Sc1 counts that element's sites, in the structure's order.", "The formation energy is relative to hcp Sc (ferromagnetic in r²SCAN, unlike the real metal; the moments lower that metal by about 40 meV per Sc atom), hcp Mg and tetragonal In.", "Our list of phases has no other structure of this formula, so none was compared.", "r²SCAN can give a metal moments that are too large, or that the real one lacks, and can choose the wrong order."], "structure": {"cell": {"a": 4.403, "b": 4.553, "c": 17.92}, "sites": [["Sc", "2a", 0, 0, 0], ["Sc", "4j", 0.5, 0, 0.3801], ["Mg", "4i", 0, 0, 0.2481], ["In", "2c", 0.5, 0.5, 0], ["In", "4j", 0.5, 0, 0.1329]], "relaxed_in": "r²SCAN", "before_relaxation": {"source": "a calculated one from the Alexandria database", "space_group": "Immm", "cell": {"a": 4.404, "b": 4.566, "c": 18.015}, "sites": [["Sc", "2a", 0, 0, 0], ["Sc", "4j", 0.5, 0, 0.3791], ["Mg", "4i", 0, 0, 0.2488], ["In", "2c", 0.5, 0.5, 0], ["In", "4j", 0.5, 0, 0.1318]]}}, "values": {"formation_energy_eV_per_atom": -0.345, "energy_above_hull_meV_per_atom": 84, "cohesive_energy_eV_per_atom": 3.18, "band_gap_eV": 0.0, "states_at_fermi_level_per_eV_per_atom": 0.55, "unenhanced_sommerfeld_coefficient_mJ_per_K2_per_mol_of_atoms": 1.3, "density_g_per_cm3": 4.88, "volume_Å3_per_atom": 22.45, "magnetic_order": "antiferromagnetic", "kind_of_order_is_decided_in_this_method": true, "net_moment_μB_per_formula_unit": 0.0, "dimensions_of_bonding": 3, "is_polar": false, "nearest_neighbours_Å": {"Mg–In": 3.02, "Sc–In": 3.08, "Sc–Sc": 3.13}, "neighbours": {"Sc1": "4 Sc at 3.13 Å and 8 In (4 at 3.17 and 4 at 3.24 Å) [cuboctahedron]", "Sc2": "6 In (2 at 3.08 and 4 at 3.18 Å), 2 Sc at 3.13 Å and 4 Mg at 3.23 Å [cuboctahedron]", "Mg": "4 In (2 at 3.02 and 2 at 3.12 Å), 4 Mg at 3.17 Å and 4 Sc at 3.23 Å [cuboctahedron]", "In1": "8 Sc (4 at 3.08 and 4 at 3.17 Å) and 4 In at 3.30 Å [cuboctahedron]", "In2": "4 Mg (2 at 3.02 and 2 at 3.12 Å), 6 Sc (4 at 3.18 and 2 at 3.24 Å) and 2 In at 3.30 Å [cuboctahedron]"}, "lowest_mixture_of_other_formulas": [{"formula": "ScIn", "space_group": "P4/mmm", "share_of_atoms": 0.5, "formation_energy_eV_per_atom": -0.556, "structure_is_from": "the Materials Project"}, {"formula": "ScMg2In", "space_group": "P4/mmm", "share_of_atoms": 0.5, "formation_energy_eV_per_atom": -0.302, "structure_is_from": "Alexandria"}], "energy_above_that_mixture_meV_per_atom": 84}, "run_times": {"relaxation_and_ground_state": ["The learned potential PET-MAD, first guess at the structure, which DFT may not use (8 atoms): 20 s on 4 vCPUs (AMD EPYC).", "r²SCAN single point, 6 runs (8 atoms): from 19 s (243 k-points, light settings) to 44 s (243 k-points, spin-polarised, light settings) on 4 vCPUs (Intel Xeon), summing to 3.1 min.", "r²SCAN single point, 16 runs (spin-polarised): from 12 s (8 atoms, 400 k-points, light settings) to 48 s (16 atoms, 200 k-points, light settings) on 16 vCPUs (Intel Xeon), summing to 7.7 min.", "r²SCAN relaxation, 4 runs (spin-polarised): from 27 s (8 atoms, 512 k-points, 5 steps) to 61 s (8 atoms, 576 k-points, 5 steps) on 16 vCPUs, summing to 2.8 min.", "r²SCAN single point with band energies (16 atoms, 288 k-points, bands at 196 k-points, spin-polarised): 79 s on 16 vCPUs (Intel Xeon).", "Together these used 3.4 vCPU-hours."]}}